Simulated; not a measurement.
{"series": "Responses to fields and strains: ZrO2 with n Ti on cation sites, in a cell of 32 formula units, as a (111) film at +2% strain", "what_changes": "the number n", "about": "These values are gathered from the members' own records, and the series may have further members that aren't given here. A pair of members is compared in the methods that have both. The methods disagree on it if two put it in opposite orders, each by more than any stated margin, and it's otherwise too close to tell if one is within that margin. Signs are counted likewise. A percentage is null where the mean size is within the margin. Agreement between methods doesn't show that they're right.", "quantities": [{"quantity": "the polar phase's static permittivity normal to the film", "methods_and_checks": ["DFT, for one domain at 0 K, from structures that the learned potential PET-MAD proposed. Each functional has its own relaxations. Against measurements, the static permittivity of stress-free cells in r²SCAN+rVV10 had errors of −31 to +145% (8 values) in HfO2 and its alloys and −11 to +27% (6 values) in ZrO2 and its alloys."], "members": [{"member": "n = 0 (Zr32O64)", "r²SCAN+rVV10": 26.5, "r²SCAN": 27.6, "PBEsol": 27.9, "LDA": 25.9}, {"member": "n = 2 (Zr30Ti2O64)", "r²SCAN+rVV10": 29.7, "r²SCAN": 31.5, "PBEsol": 30.9, "LDA": 28.7}, {"member": "n = 4 (Zr28Ti4O64)", "note": "In r²SCAN+rVV10 and r²SCAN the polar cell lies 25 to 31% of the way from the pure phase to the tetragonal phase, so its piezoelectric constants can be far from an undistorted one's.", "r²SCAN+rVV10": 37.7, "r²SCAN": 40.5, "PBEsol": 40.3, "LDA": 33.7}], "agreement": {"margin": 0.3, "all methods": {"on_each_member's_sign": {"agree": 3, "disagree": 0}, "on_each_pair's_order": {"agree": 3, "disagree": 0}}, "r²SCAN against r²SCAN+rVV10": {"on_each_member's_sign": {"agree": 3, "disagree": 0}, "on_each_pair's_order": {"agree": 3, "disagree": 0}, "mean_difference": 1.9, "mean_absolute_difference_as_percent_of_the_mean_size": 6.1, "mean_absolute_difference_in_changes_between_members_as_percent_of_their_mean_size": 15.2}, "PBEsol against r²SCAN+rVV10": {"on_each_member's_sign": {"agree": 3, "disagree": 0}, "on_each_pair's_order": {"agree": 3, "disagree": 0}, "mean_difference": 1.73, "mean_absolute_difference_as_percent_of_the_mean_size": 5.5, "mean_absolute_difference_in_changes_between_members_as_percent_of_their_mean_size": 12.5}, "LDA against r²SCAN+rVV10": {"on_each_member's_sign": {"agree": 3, "disagree": 0}, "on_each_pair's_order": {"agree": 3, "disagree": 0}, "mean_difference": -1.87, "mean_absolute_difference_as_percent_of_the_mean_size": 6.0, "mean_absolute_difference_in_changes_between_members_as_percent_of_their_mean_size": 30.4}}}, {"quantity": "the polar phase's e33, in C/m²", "methods_and_checks": ["DFT, for one domain at 0 K, from structures that the learned potential PET-MAD proposed. Each functional has its own relaxations. Signs are for an axis along the polarisation, as counted from the fluorite structure. This quantity wasn't checked against measurements in HfO2 or ZrO2."], "members": [{"member": "n = 0 (Zr32O64)", "r²SCAN+rVV10": -1.62, "r²SCAN": -1.57, "PBEsol": -1.53, "LDA": -1.61}, {"member": "n = 2 (Zr30Ti2O64)", "r²SCAN+rVV10": -1.98, "r²SCAN": -2.01, "PBEsol": -1.86, "LDA": -2.15}, {"member": "n = 4 (Zr28Ti4O64)", "note": "In r²SCAN+rVV10 and r²SCAN the polar cell lies 25 to 31% of the way from the pure phase to the tetragonal phase, so its piezoelectric constants can be far from an undistorted one's.", "r²SCAN+rVV10": -2.94, "r²SCAN": -2.8, "PBEsol": -3.12, "LDA": -3.1}], "agreement": {"margin": 0.015, "all methods": {"on_each_member's_sign": {"agree": 3, "disagree": 0}, "on_each_pair's_order": {"agree": 3, "disagree": 0}}, "r²SCAN against r²SCAN+rVV10": {"on_each_member's_sign": {"agree": 3, "disagree": 0}, "on_each_pair's_order": {"agree": 3, "disagree": 0}, "mean_difference": 0.0533, "mean_absolute_difference_as_percent_of_the_mean_size": 3.4, "mean_absolute_difference_in_changes_between_members_as_percent_of_their_mean_size": 12.9}, "PBEsol against r²SCAN+rVV10": {"on_each_member's_sign": {"agree": 3, "disagree": 0}, "on_each_pair's_order": {"agree": 3, "disagree": 0}, "mean_difference": 0.01, "mean_absolute_difference_as_percent_of_the_mean_size": 6.0, "mean_absolute_difference_in_changes_between_members_as_percent_of_their_mean_size": 22.7}, "LDA against r²SCAN+rVV10": {"on_each_member's_sign": {"agree": 3, "disagree": 0}, "on_each_pair's_order": {"agree": 3, "disagree": 0}, "mean_difference": -0.107, "mean_absolute_difference_as_percent_of_the_mean_size": 5.2, "mean_absolute_difference_in_changes_between_members_as_percent_of_their_mean_size": 13.6}}}, {"quantity": "the polar phase's d33 with its plane clamped, in pm/V", "methods_and_checks": ["DFT, for one domain at 0 K, from structures that the learned potential PET-MAD proposed. Each functional has its own relaxations. Signs are for an axis along the polarisation, as counted from the fluorite structure. This quantity wasn't checked against measurements in HfO2 or ZrO2."], "members": [{"member": "n = 0 (Zr32O64)", "r²SCAN+rVV10": -1.13, "r²SCAN": -1.21, "PBEsol": -0.85, "LDA": -0.52}, {"member": "n = 2 (Zr30Ti2O64)", "r²SCAN+rVV10": -0.55, "r²SCAN": -0.42, "PBEsol": -0.16, "LDA": 0.2}, {"member": "n = 4 (Zr28Ti4O64)", "note": "In r²SCAN+rVV10 and r²SCAN the polar cell lies 25 to 31% of the way from the pure phase to the tetragonal phase, so its piezoelectric constants can be far from an undistorted one's.", "r²SCAN+rVV10": -2.25, "r²SCAN": -2.07, "PBEsol": -1.92, "LDA": -1.72}], "agreement": {"margin": 0.05, "all methods": {"on_each_member's_sign": {"agree": 2, "disagree": 1}, "on_each_pair's_order": {"agree": 3, "disagree": 0}}, "r²SCAN against r²SCAN+rVV10": {"on_each_member's_sign": {"agree": 3, "disagree": 0}, "on_each_pair's_order": {"agree": 3, "disagree": 0}, "mean_difference": 0.0767, "mean_absolute_difference_as_percent_of_the_mean_size": 9.9, "mean_absolute_difference_in_changes_between_members_as_percent_of_their_mean_size": 15.3}, "PBEsol against r²SCAN+rVV10": {"on_each_member's_sign": {"agree": 3, "disagree": 0}, "on_each_pair's_order": {"agree": 3, "disagree": 0}, "mean_difference": 0.333, "mean_absolute_difference_as_percent_of_the_mean_size": 25.4, "mean_absolute_difference_in_changes_between_members_as_percent_of_their_mean_size": 6.5}, "LDA against r²SCAN+rVV10": {"on_each_member's_sign": {"agree": 2, "disagree": 1}, "on_each_pair's_order": {"agree": 3, "disagree": 0}, "mean_difference": 0.63, "mean_absolute_difference_as_percent_of_the_mean_size": 48.1, "mean_absolute_difference_in_changes_between_members_as_percent_of_their_mean_size": 12.9}}}, {"quantity": "the tetragonal phase's static permittivity normal to the film, with its fourfold axis at about 55° to the film's normal", "methods_and_checks": ["DFT, for one domain at 0 K, from structures that the learned potential PET-MAD proposed. Each functional has its own relaxations. Against measurements, the static permittivity of stress-free cells in r²SCAN+rVV10 had errors of −31 to +145% (8 values) in HfO2 and its alloys and −11 to +27% (6 values) in ZrO2 and its alloys."], "members": [{"member": "n = 0 (Zr32O64)", "r²SCAN+rVV10": 32.8, "r²SCAN": 33.8, "PBEsol": 34.2, "LDA": 31.1}, {"member": "n = 2 (Zr30Ti2O64)", "note": "In every method the tetragonal cell has distorted with the cell's own period, and only 60 to 73% of the Hf and Zr that could have eight bonds keep them. That can halve its permittivity.", "r²SCAN+rVV10": 32.8, "r²SCAN": 34.7, "PBEsol": 34.5, "LDA": 30.4}, {"member": "n = 4 (Zr28Ti4O64)", "note": "In every method the tetragonal cell has distorted with the cell's own period, and only 21 to 57% of the Hf and Zr that could have eight bonds keep them. That can halve its permittivity.", "r²SCAN+rVV10": 34.2, "r²SCAN": 34.2, "PBEsol": 35.6, "LDA": 38.3}], "agreement": {"margin": 0.3, "all methods": {"on_each_member's_sign": {"agree": 3, "disagree": 0}, "on_each_pair's_order": {"agree": 1, "disagree": 2}}, "r²SCAN against r²SCAN+rVV10": {"on_each_member's_sign": {"agree": 3, "disagree": 0}, "on_each_pair's_order": {"agree": 1, "disagree": 1, "too_close_to_tell": 1}, "mean_difference": 0.967, "mean_absolute_difference_as_percent_of_the_mean_size": 2.9, "mean_absolute_difference_in_changes_between_members_as_percent_of_their_mean_size": 135.7}, "PBEsol against r²SCAN+rVV10": {"on_each_member's_sign": {"agree": 3, "disagree": 0}, "on_each_pair's_order": {"agree": 2, "disagree": 0, "too_close_to_tell": 1}, "mean_difference": 1.5, "mean_absolute_difference_as_percent_of_the_mean_size": 4.5, "mean_absolute_difference_in_changes_between_members_as_percent_of_their_mean_size": 21.4}, "LDA against r²SCAN+rVV10": {"on_each_member's_sign": {"agree": 3, "disagree": 0}, "on_each_pair's_order": {"agree": 2, "disagree": 0, "too_close_to_tell": 1}, "mean_difference": 0.0, "mean_absolute_difference_as_percent_of_the_mean_size": 8.2, "mean_absolute_difference_in_changes_between_members_as_percent_of_their_mean_size": 464.3}}}, {"quantity": "the monoclinic phase's static permittivity normal to the film, with its long axis (when stress-free) at about 55° to the film's normal, its twofold axis at about 55° to the film's normal and the normal within its obtuse angle", "methods_and_checks": ["DFT, for one domain at 0 K, from structures that the learned potential PET-MAD proposed. Each functional has its own relaxations. Against measurements, the static permittivity of stress-free cells in r²SCAN+rVV10 had errors of −31 to +145% (8 values) in HfO2 and its alloys and −11 to +27% (6 values) in ZrO2 and its alloys."], "members": [{"member": "n = 0 (Zr32O64)", "r²SCAN+rVV10": 22.0, "r²SCAN": 22.4, "PBEsol": 22.8, "LDA": 21.4}, {"member": "n = 2 (Zr30Ti2O64)", "r²SCAN+rVV10": 23.8, "r²SCAN": 24.3, "PBEsol": 24.5, "LDA": 22.9}, {"member": "n = 4 (Zr28Ti4O64)", "r²SCAN+rVV10": 26.4, "r²SCAN": 26.9, "PBEsol": 26.8, "LDA": 24.7}], "agreement": {"margin": 0.2, "all methods": {"on_each_member's_sign": {"agree": 3, "disagree": 0}, "on_each_pair's_order": {"agree": 3, "disagree": 0}}, "r²SCAN against r²SCAN+rVV10": {"on_each_member's_sign": {"agree": 3, "disagree": 0}, "on_each_pair's_order": {"agree": 3, "disagree": 0}, "mean_difference": 0.467, "mean_absolute_difference_as_percent_of_the_mean_size": 1.9, "mean_absolute_difference_in_changes_between_members_as_percent_of_their_mean_size": 2.3}, "PBEsol against r²SCAN+rVV10": {"on_each_member's_sign": {"agree": 3, "disagree": 0}, "on_each_pair's_order": {"agree": 3, "disagree": 0}, "mean_difference": 0.633, "mean_absolute_difference_as_percent_of_the_mean_size": 2.6, "mean_absolute_difference_in_changes_between_members_as_percent_of_their_mean_size": 9.1}, "LDA against r²SCAN+rVV10": {"on_each_member's_sign": {"agree": 3, "disagree": 0}, "on_each_pair's_order": {"agree": 3, "disagree": 0}, "mean_difference": -1.07, "mean_absolute_difference_as_percent_of_the_mean_size": 4.4, "mean_absolute_difference_in_changes_between_members_as_percent_of_their_mean_size": 25.0}}}]}